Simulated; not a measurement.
{"formula": "TiNb", "space_group": "P4/nmm", "property": "Bader charges", "method": {"name": "r²SCAN, with Bader's analysis of the density", "program": "our DFT code", "known_error": "In our tests on over 100 crystals, our DFT code's and VASP's mean charges of an element differed by 0.01 e in the median, and by about 0.3 e at most, in perchlorates, where our DFT code's match a calculation with all the electrons."}, "notes": ["A Bader charge is not an oxidation state: in a salt it's usually smaller, and in an alloy it also counts how the atoms share the space.", "Our own script averages the atoms' charges, and gives any maximum of the density on a bond between two like atoms of a non-metal or metalloid to those atoms.", "Electrons between the atoms, as in an electride, count as an atom's unless the density has a maximum there.", "The remaining notes are on the crystal's structure and ground state.", "r²SCAN can give a metal moments that are too large, or that the real one lacks, and can choose the wrong order."], "caution": "The crystal's structure or ground state is in some doubt; see the notes after the results.", "values": {"mean_charges_e": {"Ti": 0.56, "Nb": -0.56}, "mean_basin_volumes_Å3": {"Ti": 14.5, "Nb": 21.0}}, "structure": {"origin_choice": 2, "cell": {"a": 3.308, "c": 6.484}, "sites": [["Ti", "2c", 0.25, 0.25, 0.1308], ["Nb", "2c", 0.25, 0.25, 0.6206]], "relaxed_in": "r²SCAN", "starting_structure": "a calculated one from the Open Quantum Materials Database"}, "ground_state": {"method": "r²SCAN", "program": "our DFT code", "energy_above_hull_meV_per_atom": 45, "magnetic_order": "antiferromagnetic"}, "notes_on_the_results": {"notes": ["The remaining notes are on the crystal's structure and ground state.", "Another structure of this formula, one from OQMD in space group P2_1/m, lies 5 meV per atom below the crystal.", "In its magnetic order, a distortion strains the crystal by up to 1.6%, which is averaged out in the structure that is given."]}, "run_times": {"this_property": ["Our DFT code, r²SCAN single point with Bader charges (8 atoms, 1,400 k-points, spin-polarised): 24 s on 16 vCPUs (AMD EPYC)."]}}